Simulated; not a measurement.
{"formula": "NaTl2In3Br6", "space_group": "C2/m", "property": "refractive index and optical absorption", "method": {"name": "r²SCAN+rVV10 by independent particles, moved to HSE06's gap, without excitons, local fields, phonons or spin–orbit coupling", "program": "dft", "known_error": "In our tests on 54 crystals with direct gaps over 1.2 eV, it missed the refractive index measured below the gap by 3% on average, while Abbe numbers were about a quarter too high, and absorption near the edge was often only half the measured."}, "notes": ["If p, d or f levels of Tl form a band edge, spin–orbit coupling mixes them, which can shrink the spread between polarisations.", "The onsets share the error of HSE06's gap. In our tests on 150 semiconductors to which it gave 1 to 4 eV, HSE06 missed the measured gap by 0.3 eV on average, and was up to about 1 eV too narrow in ionic ones.", "In our tests on five halides of Tl or Pb, HSE06's gap with the coupling was 0.4 to 1.0 eV narrower than the measured one.", "Coordinates of k are in the reciprocal axes of the conventional cell.", "The remaining notes are on the crystal's structure and ground state.", "Without spin–orbit coupling, the gap in r²SCAN+rVV10 of a halide of Tl or Pb is typically about 10% too narrow.", "With spin–orbit coupling a gap in r²SCAN+rVV10 is usually too narrow, so it needn't be nearer the real one than the gap without."], "caution": "Some of these results are doubtful; see the notes after them.", "structure": {"cell": {"a": 8.127, "b": 13.07, "c": 7.894, "beta": 107.17}, "sites": [["Na", "2a", 0, 0, 0], ["Tl", "4g", 0, 0.3406, 0], ["In", "2d", 0, 0.5, 0.5], ["In", "4h", 0, 0.1777, 0.5], ["Br", "4i", 0.2132, 0, 0.7282], ["Br", "8j", 0.2207, 0.1533, 0.2231]], "relaxed_in": "r²SCAN+rVV10", "starting_structure": "a calculated one from the Alexandria database"}, "values": {"refractive_index_at_long_wavelengths": 2.26, "electronic_permittivity": 5.12, "refractive_index_at_589_nm": 2.45, "refractive_index_at_589_nm_by_polarisation": {"at 33° from c": 2.43, "along b": 2.46, "at 16° from a": 2.47}, "birefringence_at_long_wavelengths": 0.028, "birefringence_at_589_nm": 0.033, "abbe_number": null, "onset_of_direct_absorption_at_1_per_μm_eV": 2.47, "onset_above_band_gap_eV": 0.04, "onset_of_direct_absorption_at_10_per_μm_eV": 3.15, "direct_absorption_at_589_nm_per_μm": 0, "efficiency_of_an_ideal_solar_cell_0.5_μm_thick_by_direct_absorption_percent": 12.5}, "ground_state": {"method": "r²SCAN+rVV10", "program": "dft", "energy_above_hull_meV_per_atom": 53, "magnetic_order": "none"}, "notes_on_the_results": {"notes": ["Every transition is moved up by 0.40 eV, which makes the least direct gap 2.43 eV, as in HSE06. That is also its band gap.", "The transition across r²SCAN+rVV10's least direct gap, at the zone-boundary point k = (0.5, 0.5, −0.5), is allowed: its Kane energy 2|p|²/m is 1.41 eV, as a mean over polarisations.", "Some polarisation reaches 1 per μm at 2.43 eV, and at 2.83 eV all of them do, a spread of 0.40 eV. The first polarisation lies along b and the last nearly perpendicular to the bc plane, 90° apart.", "Up to 9 eV, the mean ε₂, smoothed by 0.1 eV, has a peak of 9.8 at 5.4 eV.", "The mean index rises by 0.2212 from 656 to 486 nm, for an Abbe number of 6.6, which doesn't count, since the crystal absorbs at or near those wavelengths.", "Sunlight (AM1.5G) offers 7.2 mA/cm² above the band gap of 2.43 eV, of which a film 500 nm thick on a mirror, with no reflection at its front, absorbs 6.4. With only the radiative loss of a perfect absorber with that gap, a film's efficiency would be 12.5%.", "Spin–orbit coupling, which is left out, narrows the least direct gap by 0.12 eV, and may move the onsets by as much."]}, "run_times": {"this_property": ["HSE06 single point with band energies (12 atoms, 3×3×3 k-mesh, bands at 7 k-points): 28 s on 16 vCPUs (Intel Xeon).", "r²SCAN+rVV10 single point with independent-particle optics (12 atoms, 45 k-points, 127 bands, k·p interpolation between the k-points): 96 s on 4 vCPUs (Intel Xeon).", "r²SCAN+rVV10 single point with independent-particle optics (12 atoms, 45 k-points, 1 k-point for the optics, 25 empty bands): 52 s on 4 vCPUs (Intel Xeon).", "Together these used 17 vCPU-minutes."]}}